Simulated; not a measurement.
{"formula": "C4H11Br2N", "space_group": "Pnma", "property": "refractive index and optical absorption", "method": {"name": "r²SCAN+rVV10 by independent particles, moved to HSE06's gap, without excitons, local fields, phonons or spin–orbit coupling", "program": "dft", "known_error": "In our tests on three crystals of molecules or rare-gas atoms the refractive index was 6 to 9% too high, partly because their relaxed cells are denser than the measured ones."}, "notes": ["Local fields, which are strong in a molecule or a molecular ion, would lower the index most along its bonds, and can halve the birefringence.", "The onsets rest on HSE06's gap, which is too narrow in such crystals, and leave out excitons, which lower a real edge and so take back much of that error, or reverse it. In our two tests, that gap lay 0.3 and 0.4 eV above the measured edge of absorption.", "The remaining notes are on the crystal's structure and ground state.", "In a crystal of molecules, the gap in r²SCAN+rVV10 was typically 35 to 45% narrower than by G₀W₀ in our tests."], "caution": "Some of these results are doubtful; see the notes after them.", "structure": {"cell": {"a": 19.437, "b": 6.913, "c": 5.617}, "sites": [["C", "4c", 0.0408, 0.25, 0.1443], ["C", "4c", 0.1631, 0.25, 0.1861], ["C", "8d", 0.1092, 0.0738, 0.8505], ["H", "4c", -0.0013, 0.25, 0.0158], ["H", "8d", 0.0397, 0.1199, 0.2537], ["H", "8d", 0.0649, 0.079, 0.7325], ["H", "8d", 0.1073, 0.5535, 0.9647], ["H", "8d", 0.1567, 0.0754, 0.7484], ["H", "8d", 0.1577, 0.1184, 0.2912], ["N", "4c", 0.1069, 0.25, 0.0046], ["Br", "4c", 0.2552, 0.25, 0.0503], ["Br", "4c", 0.4179, 0.25, 0.884]], "relaxed_in": "r²SCAN+rVV10", "starting_structure": "a measured one from the Crystallography Open Database"}, "values": {"refractive_index_at_long_wavelengths": 1.68, "electronic_permittivity": 2.82, "refractive_index_at_589_nm": 1.71, "refractive_index_at_589_nm_by_polarisation": {"along a": 1.81, "along b": 1.65, "along c": 1.66}, "birefringence_at_long_wavelengths": 0.139, "birefringence_at_589_nm": 0.158, "abbe_number": 37, "onset_of_direct_absorption_at_1_per_μm_eV": 5.57, "onset_above_band_gap_eV": 0.06, "onset_of_direct_absorption_at_10_per_μm_eV": 5.64, "direct_absorption_at_589_nm_per_μm": 0, "efficiency_of_an_ideal_solar_cell_0.5_μm_thick_by_direct_absorption_percent": 0.0}, "ground_state": {"method": "r²SCAN+rVV10", "program": "dft", "energy_above_hull_meV_per_atom": 135, "magnetic_order": "none"}, "notes_on_the_results": {"notes": ["Every transition is moved up by 0.91 eV, which makes the least direct gap 5.51 eV, as in HSE06. That is also its band gap.", "The transition across r²SCAN+rVV10's least direct gap, at Γ, is forbidden or nearly so: its Kane energy 2|p|²/m is under 0.01 eV. The first transition at that point whose mean Kane energy is 1 eV or more lies 0.12 eV higher.", "The polarisations' onsets lie close together: their spread, from where one reaches 1 per μm to where all do, is 0.06 eV.", "Up to 13 eV, the mean ε₂, smoothed by 0.1 eV, has peaks of 4.9 at 5.8 eV, 1.8 at 7.7 eV, 2.8 at 8.9 eV and 4.8 at 9.7 eV.", "Spin–orbit coupling, which is left out, narrows the least direct gap by 0.13 eV, and may move the onsets by as much."]}, "run_times": {"this_property": ["HSE06 single point with band energies (72 atoms, 12 k-points, bands at 8 k-points): 24 s on 32 vCPUs (AMD EPYC).", "r²SCAN+rVV10 single point with independent-particle optics (72 atoms, 24 k-points, 12-point k-mesh for the optics, 271 bands, k·p interpolation between the k-points): 47 s on 16 vCPUs (AMD EPYC).", "r²SCAN+rVV10 single point with independent-particle optics (72 atoms, 24 k-points, 1 k-point for the optics, 119 empty bands): 28 s on 16 vCPUs (AMD EPYC).", "Together these used 33 vCPU-minutes."]}}